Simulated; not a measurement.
{"formula": "Pb3SbBr3", "space_group": "P2_1/m", "property": "Bader charges", "method": {"name": "r²SCAN+rVV10, with Bader's analysis of the density", "program": "our DFT code", "known_error": "In our tests on over 100 crystals, our DFT code's and VASP's mean charges of an element differed by 0.01 e in the median, and by about 0.3 e at most, in perchlorates, where our DFT code's match a calculation with all the electrons."}, "notes": ["Sites are numbered by element in the order of the structure's list, and are given only where an element's atoms differ by 0.05 e or more.", "A Bader charge is not an oxidation state: in a salt it's usually smaller, and in an alloy it also counts how the atoms share the space.", "Our own script averages the atoms' charges, and gives any maximum of the density on a bond between two like atoms of a non-metal or metalloid to those atoms.", "The values leave out spin–orbit coupling.", "The remaining notes are on the crystal's structure and ground state.", "The ground state's two gaps alone don't show whether spin–orbit coupling has inverted the bands.", "Without spin–orbit coupling, the gap in r²SCAN+rVV10 of a compound of Pb, Bi or Po can be far wider than the real one, as it is in PbTe and Bi₂Te₃.", "With spin–orbit coupling a gap in r²SCAN+rVV10 is usually too narrow, unless the bands are inverted, so it needn't be nearer the real one than the gap without."], "caution": "The crystal's structure or ground state is in some doubt; see the notes after the results.", "values": {"mean_charges_e": {"Pb": 0.89, "Sb": -0.77, "Br": -0.63}, "charges_of_unlike_sites_e": {"Pb1": 0.75, "Pb2": 1.05, "Pb3": 0.87}, "mean_basin_volumes_Å3": {"Pb": 28.0, "Sb": 37.4, "Br": 38.5}}, "structure": {"cell": {"a": 8.814, "b": 4.565, "c": 12.359, "beta": 100.67}, "sites": [["Pb", "2e", 0.0798, 0.25, 0.381], ["Pb", "2e", 0.217, 0.25, 0.8963], ["Pb", "2e", 0.6013, 0.25, 0.3692], ["Sb", "2e", 0.1627, 0.25, 0.6409], ["Br", "2e", 0.0174, 0.25, 0.1217], ["Br", "2e", 0.5454, 0.25, 0.1225], ["Br", "2e", 0.6613, 0.25, 0.6269]], "relaxed_in": "r²SCAN+rVV10", "starting_structure": "a calculated one from the Alexandria database"}, "ground_state": {"method": "r²SCAN+rVV10", "program": "our DFT code", "energy_above_hull_meV_per_atom": 29, "magnetic_order": "none"}, "notes_on_the_results": {"notes": ["The basins leave out 3% of the cell, where the density is under 0.001 electrons per bohr³.", "The remaining notes are on the crystal's structure and ground state.", "The crystal's relaxation moved far from the starting structure."]}, "run_times": {"this_property": ["Our DFT code, r²SCAN+rVV10 single point with Bader charges (14 atoms, 80 k-points): 16 s on 16 vCPUs (Intel Xeon)."]}}